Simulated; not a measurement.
{"series": "Core levels after a step on several surfaces: MoCl₅ dissociates at its bond to Cl", "what_changes": "the surface", "about": "These values are gathered from the members' own records, and the series may have further members that aren't given here. A pair of members is compared in the methods that have both. The methods disagree on it if two put it in opposite orders, each by more than any stated margin, and it's otherwise too close to tell if one is within that margin. Signs are counted likewise. A percentage is null where the mean size is within the margin. Agreement between methods doesn't show that they're right.", "quantities": [{"quantity": "Mo 3d5/2 binding energy from the Fermi level, in eV", "methods_and_checks": ["Plane-wave PAW DFT in VASP 6.6.1, as the difference of total energies with and without a core hole, corrected on a surface for the hole's periodic images. Each functional takes the same structure, which r²SCAN+rVV10 in our DFT code relaxed, mostly from a learned potential's proposal. Each element's binding energies are tied to one measured line, so the functionals' agreement on their size shows little, and it's their changes between members that test them. The runs have a frozen core, and on our test molecules r²SCAN's 2p shifts of Al, Si, P and S were on average 6 to 7% larger than all-electron PySCF's, by up to 0.6 eV, and some metals' were off by as large a share or more. A small shift whose initial- and final-state parts nearly cancel can be off by a larger one. A member with unlike atoms of an element gives the sort that its note names. Unless the quantity names an element, that atom can be of another element from one member to the next, as the one that binds comes first. Outside metals each face has its own zero, its vacuum level, so a change of binding energy between faces includes that of their potentials, and spectra wouldn't show it as it stands. Members can differ in their site and coverage, and their own records have the known errors."], "members": [{"member": "bare Ag(111)", "note": "3d5/2 of Mo in Cl4Mo, bonded to 4 Cl, and to 2 Ag of the surface; its own record has a doubt; its sort is unchecked against measurements", "r²SCAN": 228.05, "RPBE": 228.03, "PBEsol": 228.01}, {"member": "bare Al(111)", "note": "3d5/2 of Mo in Cl4Mo, bonded to 4 Cl, and to 4 Al of the surface; its own record has a doubt; its sort is unchecked against measurements", "r²SCAN": 227.87, "RPBE": 227.78, "PBEsol": 227.73}, {"member": "bare Au(111)", "note": "3d5/2 of Mo in Cl4Mo, bonded to 4 Cl, and to 2 Au of the surface; its own record has a doubt; its sort is unchecked against measurements", "r²SCAN": 228.43, "RPBE": 228.46, "PBEsol": 228.48}, {"member": "bare Cu(110)", "note": "3d5/2 of Mo in Cl4Mo, bonded to 4 Cl, and to 5 Cu of the surface; its own record has a doubt; its sort is unchecked against measurements", "r²SCAN": 228.13, "RPBE": 228.06, "PBEsol": 228.06}, {"member": "bare Cu(111)", "note": "3d5/2 of Mo in Cl4Mo, bonded to 4 Cl, and to 3 Cu of the surface; its own record has a doubt; its sort is unchecked against measurements", "r²SCAN": 228.12, "RPBE": 228.02, "PBEsol": 228.0}, {"member": "bare Ir(111)", "note": "3d5/2 of Mo in Cl4Mo, bonded to 4 Cl, and to 2 Ir of the surface; its own record has a doubt; its sort is unchecked against measurements", "r²SCAN": 228.79, "RPBE": 228.72, "PBEsol": 228.7}, {"member": "bare Mo(110)", "note": "3d5/2 of Mo in Cl4Mo, bonded to 4 Cl, and to 3 Mo of the surface; its own record has a doubt; its sort is unchecked against measurements", "r²SCAN": 227.8, "RPBE": 227.8, "PBEsol": 227.82}, {"member": "bare Nb(110)", "note": "3d5/2 of Mo in Cl4Mo, bonded to 4 Cl, and to 4 Nb of the surface; its own record has a doubt; its sort is unchecked against measurements", "r²SCAN": 227.41, "RPBE": 227.43, "PBEsol": 227.45}, {"member": "bare Ni(111)", "note": "3d5/2 of Mo in Cl4Mo, bonded to 4 Cl, and to 3 Ni of the surface; its own record has a doubt; its sort is unchecked against measurements", "r²SCAN": 228.0, "RPBE": 227.99, "PBEsol": 228.04}, {"member": "bare Rh(111)", "note": "3d5/2 of Mo in Cl4Mo, bonded to 4 Cl, and to 3 Rh of the surface; its own record has a doubt; its sort is unchecked against measurements", "r²SCAN": 228.42, "RPBE": 228.39, "PBEsol": 228.37}, {"member": "bare Ru(0001)", "note": "3d5/2 of Mo in Cl4Mo, bonded to 4 Cl, and to Ru of the surface; its own record has a doubt; its sort is unchecked against measurements", "r²SCAN": 228.25, "RPBE": 228.12, "PBEsol": 228.1}, {"member": "bare Ti(0001)", "note": "3d5/2 of Mo in Cl4Mo, bonded to 4 Cl, and to 3 Ti of the surface; its sort is unchecked against measurements", "r²SCAN": 227.33, "RPBE": 227.35, "PBEsol": 227.38}, {"member": "bare TiN(100)", "note": "3d5/2 of Mo in Cl4Mo, bonded to 4 Cl, and to N of the surface; its own record has a doubt; its sort is unchecked against measurements", "r²SCAN": 228.24, "RPBE": 228.17, "PBEsol": 228.18}, {"member": "bare W(110)", "note": "3d5/2 of Mo in Cl4Mo, bonded to 4 Cl, and to 2 W of the surface; its sort is unchecked against measurements", "r²SCAN": 227.78, "RPBE": 227.78, "PBEsol": 227.79}], "agreement": {"margin": 0.1, "all methods": {"on_each_member's_sign": {"agree": 14, "disagree": 0}, "on_each_pair's_order": {"agree": 75, "disagree": 0, "too_close_to_tell": 16}}, "RPBE against r²SCAN": {"on_each_member's_sign": {"agree": 14, "disagree": 0}, "on_each_pair's_order": {"agree": 76, "disagree": 0, "too_close_to_tell": 15}, "mean_difference": -0.0371, "mean_absolute_difference_as_percent_of_the_mean_size": 0.0, "mean_absolute_difference_in_changes_between_members_as_percent_of_their_mean_size": 13.1}, "PBEsol against r²SCAN": {"on_each_member's_sign": {"agree": 14, "disagree": 0}, "on_each_pair's_order": {"agree": 75, "disagree": 0, "too_close_to_tell": 16}, "mean_difference": -0.0364, "mean_absolute_difference_as_percent_of_the_mean_size": 0.0, "mean_absolute_difference_in_changes_between_members_as_percent_of_their_mean_size": 18.6}}}, {"quantity": "Cl 2p3/2 binding energy from the Fermi level, in eV", "methods_and_checks": ["Plane-wave PAW DFT in VASP 6.6.1, as the difference of total energies with and without a core hole, corrected on a surface for the hole's periodic images. Each functional takes the same structure, which r²SCAN+rVV10 in our DFT code relaxed, mostly from a learned potential's proposal. Each element's binding energies are tied to one measured line, so the functionals' agreement on their size shows little, and it's their changes between members that test them. The runs have a frozen core, and on our test molecules r²SCAN's 2p shifts of Al, Si, P and S were on average 6 to 7% larger than all-electron PySCF's, by up to 0.6 eV, and some metals' were off by as large a share or more. A small shift whose initial- and final-state parts nearly cancel can be off by a larger one. A member with unlike atoms of an element gives the sort that its note names. Unless the quantity names an element, that atom can be of another element from one member to the next, as the one that binds comes first. Outside metals each face has its own zero, its vacuum level, so a change of binding energy between faces includes that of their potentials, and spectra wouldn't show it as it stands. Members can differ in their site and coverage, and their own records have the known errors."], "members": [{"member": "bare Ag(111)", "note": "2p3/2 of Cl, bonded to 3 Ag of the surface; its sort is unchecked against measurements", "r²SCAN": 197.64, "RPBE": 197.69, "PBEsol": 197.7}, {"member": "bare Al(111)", "note": "2p3/2 of Cl, bonded to Al of the surface; its sort is unchecked against measurements", "r²SCAN": 197.98, "RPBE": 198.03, "PBEsol": 198.09}, {"member": "bare Au(111)", "note": "2p3/2 of Cl, bonded to 3 Au of the surface; its sort is unchecked against measurements", "r²SCAN": 197.36, "RPBE": 197.47, "PBEsol": 197.53}, {"member": "bare Cu(110)", "note": "2p3/2 of Cl, bonded to 2 Cu of the surface; its sort is unchecked against measurements", "r²SCAN": 198.02, "RPBE": 198.08, "PBEsol": 198.1}, {"member": "bare Cu(111)", "note": "2p3/2 of Cl, bonded to 3 Cu of the surface; its sort is unchecked against measurements", "r²SCAN": 198.29, "RPBE": 198.35, "PBEsol": 198.38}, {"member": "bare Ir(111)", "note": "2p3/2 of Cl, bonded to 3 Ir of the surface; its sort is unchecked against measurements", "r²SCAN": 198.66, "RPBE": 198.75, "PBEsol": 198.81}, {"member": "bare Mo(110)", "note": "2p3/2 of Cl, bonded to 3 Mo of the surface; its own record has a doubt; its sort is unchecked against measurements", "r²SCAN": 199.33, "RPBE": 199.36, "PBEsol": 199.41}, {"member": "bare Nb(110)", "note": "2p3/2 of Cl, bonded to 3 Nb of the surface; its own record has a doubt; its sort is unchecked against measurements", "r²SCAN": 199.55, "RPBE": 199.55, "PBEsol": 199.58}, {"member": "bare Ni(111)", "note": "2p3/2 of Cl, bonded to 3 Ni of the surface; its sort is unchecked against measurements", "r²SCAN": 198.53, "RPBE": 198.48, "PBEsol": 198.51}, {"member": "bare Pd(111)", "note": "2p3/2 of Cl, bonded to 3 Pd of the surface; its own record has a doubt; its sort is unchecked against measurements", "r²SCAN": 197.93, "RPBE": 198.04, "PBEsol": 198.1}, {"member": "bare Rh(111)", "note": "2p3/2 of Cl, bonded to 3 Rh of the surface; its sort is unchecked against measurements", "r²SCAN": 198.5, "RPBE": 198.58, "PBEsol": 198.65}, {"member": "bare Ru(0001)", "note": "2p3/2 of Cl, bonded to 3 Ru of the surface; its own record has a doubt; its sort is unchecked against measurements", "r²SCAN": 198.76, "RPBE": 198.83, "PBEsol": 198.9}, {"member": "bare Ti(0001)", "note": "2p3/2 of Cl in Cl4Mo, bonded to Mo, and to 3 Ti of the surface; its sort is unchecked against measurements", "r²SCAN": 200.05, "RPBE": 200.01, "PBEsol": 200.04}, {"member": "bare TiN(100)", "note": "2p3/2 of Cl, bonded to Ti of the surface; its sort is unchecked against measurements", "r²SCAN": 197.86, "RPBE": 197.84, "PBEsol": 197.84}, {"member": "bare W(110)", "note": "2p3/2 of Cl, bonded to 3 W of the surface; its sort is unchecked against measurements", "r²SCAN": 199.51, "RPBE": 199.56, "PBEsol": 199.59}], "agreement": {"margin": 0.1, "all methods": {"on_each_member's_sign": {"agree": 15, "disagree": 0}, "on_each_pair's_order": {"agree": 98, "disagree": 0, "too_close_to_tell": 7}}, "RPBE against r²SCAN": {"on_each_member's_sign": {"agree": 15, "disagree": 0}, "on_each_pair's_order": {"agree": 98, "disagree": 0, "too_close_to_tell": 7}, "mean_difference": 0.0433, "mean_absolute_difference_as_percent_of_the_mean_size": 0.0, "mean_absolute_difference_in_changes_between_members_as_percent_of_their_mean_size": 6.3}, "PBEsol against r²SCAN": {"on_each_member's_sign": {"agree": 15, "disagree": 0}, "on_each_pair's_order": {"agree": 98, "disagree": 0, "too_close_to_tell": 7}, "mean_difference": 0.084, "mean_absolute_difference_as_percent_of_the_mean_size": 0.0, "mean_absolute_difference_in_changes_between_members_as_percent_of_their_mean_size": 8.5}}}, {"quantity": "shift from the substrate's own line, of a surface atom that the species has changed, in eV", "methods_and_checks": ["Plane-wave PAW DFT in VASP 6.6.1, as the difference of total energies with and without a core hole, corrected on a surface for the hole's periodic images. Each functional takes the same structure, which r²SCAN+rVV10 in our DFT code relaxed, mostly from a learned potential's proposal. Each element's binding energies are tied to one measured line, so the functionals' agreement on their size shows little, and it's their changes between members that test them. The runs have a frozen core, and on our test molecules r²SCAN's 2p shifts of Al, Si, P and S were on average 6 to 7% larger than all-electron PySCF's, by up to 0.6 eV, and some metals' were off by as large a share or more. A small shift whose initial- and final-state parts nearly cancel can be off by a larger one. A member with unlike atoms of an element gives the sort that its note names. Unless the quantity names an element, that atom can be of another element from one member to the next, as the one that binds comes first. Outside metals each face has its own zero, its vacuum level, so a change of binding energy between faces includes that of their potentials, and spectra wouldn't show it as it stands. Members can differ in their site and coverage, and their own records have the known errors."], "members": [{"member": "bare Ag(111)", "note": "3d5/2 of surface Ag bonded to 9 Ag, and to Cl of the species; its sort is unchecked against measurements", "r²SCAN": -0.2, "RPBE": -0.19, "PBEsol": -0.19}, {"member": "bare Al(111)", "note": "2p3/2 of surface Al bonded to 6 Al, and to Cl of the species; its sort is unchecked against measurements", "r²SCAN": 0.35, "RPBE": 0.37, "PBEsol": 0.36}, {"member": "bare Au(111)", "note": "4f7/2 of surface Au bonded to 9 Au, and to Cl of the species; its sort is unchecked against measurements", "r²SCAN": -0.37, "RPBE": -0.36, "PBEsol": -0.34}, {"member": "bare Cu(110)", "note": "2p3/2 of surface Cu bonded to 7 Cu, and to Cl of the species; its sort is unchecked against measurements", "r²SCAN": -0.36, "RPBE": -0.37, "PBEsol": -0.38}, {"member": "bare Cu(111)", "note": "2p3/2 of surface Cu bonded to 9 Cu, and to Cl of the species; its sort is unchecked against measurements", "r²SCAN": -0.17, "RPBE": -0.19, "PBEsol": -0.19}, {"member": "bare Ir(111)", "note": "4f7/2 of surface Ir bonded to 9 Ir, and to Mo of the species; its sort is unchecked against measurements", "r²SCAN": 0.06, "RPBE": 0.04, "PBEsol": 0.04}, {"member": "bare Mo(110)", "note": "3d5/2 of surface Mo bonded to 10 Mo, and to Mo and Cl of the species; its own record has a doubt; its sort is unchecked against measurements", "r²SCAN": -0.18, "RPBE": -0.18, "PBEsol": -0.19}, {"member": "bare Nb(110)", "note": "3d5/2 of surface Nb bonded to 10 Nb, and to Cl of the species; its own record has a doubt; its sort is unchecked against measurements", "r²SCAN": 0.4, "RPBE": 0.37, "PBEsol": 0.37}, {"member": "bare Ni(111)", "note": "2p3/2 of surface Ni bonded to 9 Ni, and to Mo of the species; its own record has a doubt; its sort is unchecked against measurements", "r²SCAN": 0.29, "RPBE": 0.36, "PBEsol": 0.39}, {"member": "bare Pd(111)", "note": "3d5/2 of surface Pd bonded to 9 Pd, and to Cl of the species; its own record has a doubt; its sort is unchecked against measurements", "r²SCAN": -0.14, "RPBE": -0.15, "PBEsol": -0.15}, {"member": "bare Rh(111)", "note": "3d5/2 of surface Rh bonded to 9 Rh, and to Mo of the species; its sort is unchecked against measurements", "r²SCAN": 0.08, "RPBE": 0.09, "PBEsol": 0.08}, {"member": "bare Ru(0001)", "note": "3d5/2 of surface Ru bonded to 9 Ru, and to Mo of the species; its own record has a doubt; its sort is unchecked against measurements", "r²SCAN": -0.03, "RPBE": -0.02, "PBEsol": -0.03}, {"member": "bare Ti(0001)", "note": "2p3/2 of surface Ti bonded to 11 Ti, and to Mo and Cl of the species; its sort is unchecked against measurements", "r²SCAN": -0.35, "RPBE": -0.31, "PBEsol": -0.32}, {"member": "bare W(110)", "note": "4f7/2 of surface W bonded to 10 W, and to Cl of the species; its sort is unchecked against measurements", "r²SCAN": -0.19, "RPBE": -0.19, "PBEsol": -0.17}, {"member": "bare α-Al₂O₃(0001)", "note": "1s of surface O bonded to 2 Al, and to Mo of the species; its sort is unchecked against measurements", "r²SCAN": 0.31, "HSE06": 0.41, "PBEsol": 0.29}], "agreement": {"margin": 0.1, "all methods": {"on_each_member's_sign": {"agree": 12, "disagree": 0, "too_close_to_tell": 3}, "on_each_pair's_order": {"agree": 84, "disagree": 0, "too_close_to_tell": 21}}, "PBEsol against r²SCAN": {"on_each_member's_sign": {"agree": 12, "disagree": 0, "too_close_to_tell": 3}, "on_each_pair's_order": {"agree": 84, "disagree": 0, "too_close_to_tell": 21}, "mean_difference": 0.00467, "mean_absolute_difference_as_percent_of_the_mean_size": 9.5, "mean_absolute_difference_in_changes_between_members_as_percent_of_their_mean_size": 10.8}, "RPBE against r²SCAN": {"on_each_member's_sign": {"agree": 11, "disagree": 0, "too_close_to_tell": 3}, "on_each_pair's_order": {"agree": 73, "disagree": 0, "too_close_to_tell": 18}, "mean_difference": 0.00571, "mean_absolute_difference_as_percent_of_the_mean_size": 8.2, "mean_absolute_difference_in_changes_between_members_as_percent_of_their_mean_size": 9.5}}}]}